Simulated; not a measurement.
{"formula": "NiTc2O8", "space_group": "P-3m1", "property": "band gap", "method": {"name": "HSE06, without phonons or spin–orbit coupling", "program": "dft", "known_error": "In our tests on 44 magnetic insulators of 3d metals, HSE06 missed the measured gap, mostly an edge of absorption, by 0.7 eV on average, and was usually too wide."}, "notes": ["The least direct gap is taken within one spin.", "Excitations within a partly filled d shell can absorb light far below this gap.", "The remaining notes are on the crystal's structure and ground state.", "r²SCAN+U+rVV10 can choose the wrong magnetic order, or give one to a crystal that really has none."], "caution": "The crystal's structure or ground state is in some doubt; see the notes after the results.", "values": {"band_gap_eV": 4.18, "gap_type": "between opposite spins", "valence_top_at": "L", "conduction_bottom_at": "L", "least_direct_gap_eV": 4.21, "least_direct_gap_at": "L", "sizes_of_the_largest_moments_within_atomic_spheres_μB": {"Ni": 1.72}}, "structure": {"cell": {"a": 5.638, "c": 5.945}, "sites": [["Ni", "1a", 0, 0, 0], ["Tc", "2d", "1/3", "2/3", 0.2897], ["O", "2d", "1/3", "2/3", 0.5743], ["O", "6i", 0.1672, 0.8328, 0.1952]], "relaxed_in": "r²SCAN+U+rVV10 (U = 2.4 eV on Ni)", "starting_structure": "a guess, made by putting other elements into another crystal's structure, and relaxing or resizing it with learned potentials"}, "ground_state": {"method": "r²SCAN+U+rVV10", "program": "dft", "energy_above_hull_meV_per_atom": 0, "band_gap_eV": 3.36, "magnetic_order": "ferromagnetic", "kind_of_order_is_decided_in_this_method": false}, "notes_on_the_results": {"notes": ["The valence top is in the minority spin, and the conduction bottom in the other.", "The remaining notes are on the crystal's structure and ground state.", "The crystal's relaxation began in space group P-3 with 11 atoms in the primitive cell, and ended within 0.03 Å of the higher symmetry of space group P-3m1.", "The magnetic order is undecided, since the lowest states are too close to rank with confidence."]}, "run_times": {"this_property": ["HSE06 single point with band energies (11 atoms, 4×4×4 k-mesh, bands at 1 k-point, spin-polarised): 29 s on 16 vCPUs (Intel Xeon)."]}}